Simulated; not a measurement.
{"formula": "SrSi2O5", "space_group": "Cmce", "property": "dielectric response", "method": {"name": "r²SCAN perturbation theory, at 0 K", "program": "dft", "known_error": "In our tests against measurements, in r²SCAN, electronic permittivities of main-group and closed-shell compounds were typically 4% too high (65 crystals), and static ones under 20 were 4% off (85, mostly measured at room temperature)."}, "notes": ["The indices and the reflectance, at normal incidence, hold well below the gap and above the vibrations, and the polarisability is by Clausius and Mossotti's relation. A single permittivity is a mean over directions, and the single index and the reflectance follow from the mean electronic permittivity. The principal indices are listed lowest first, and the birefringence is their spread.", "Tensors have x along a and y in the plane of a and b, and a Born tensor is that of the atom at its site's listed position, with a row for each direction of the field. An element's sites are numbered in the structure's order.", "The listed frequencies are harmonic, at Γ and transverse, with each degenerate set given once. Stability away from Γ wasn't calculated.", "The remaining notes are on the crystal's structure and ground state.", "The gap in r²SCAN is typically 20 to 30% too narrow, by our tests."], "caution": "The crystal's structure or ground state is in some doubt; see the notes after the results.", "values": {"static_permittivity": 12.4, "electronic_permittivity": 3.19, "ionic_permittivity": 9.22, "refractive_index": 1.79, "principal_refractive_indices": [1.761, 1.797, 1.803], "birefringence": 0.042, "reflectance_below_the_gap": 0.08, "electronic_polarisability_Å3_per_formula_unit": 8.27, "static_permittivity_tensor": [[11.6, 0, 0], [0, 9.76, 0], [0, 0, 15.9]], "electronic_permittivity_tensor": [[3.25, 0, 0], [0, 3.23, 0], [0, 0, 3.1]], "born_charges_e": [{"site": "Sr", "mean": 2.64, "tensor": [[2.6, 0, 0], [0, 2.63, 0.04], [0, 0.03, 2.68]]}, {"site": "Si1", "mean": 3.23, "tensor": [[3.36, 0, 0], [0, 3.41, 0.15], [0, 0.01, 2.93]]}, {"site": "Si2", "mean": 3.81, "tensor": [[4.2, 0, 0], [0, 3.87, 0.1], [0, 0.07, 3.37]]}, {"site": "O1", "mean": -1.94, "tensor": [[-2.31, 0, 0.34], [0, -1.65, 0], [0.36, 0, -1.86]]}, {"site": "O2", "mean": -1.78, "tensor": [[-1.45, 0, 0], [0, -1.79, -0.23], [0, -0.26, -2.11]]}, {"site": "O3", "mean": -1.98, "tensor": [[-1.72, 0, 0], [0, -2.68, 0.13], [0, 0.11, -1.53]]}, {"site": "O4", "mean": -1.99, "tensor": [[-2.34, 0.37, 0.01], [0.35, -1.9, 0.06], [-0.01, 0.05, -1.74]]}], "infrared_active_frequencies_cm-1": [100, 114, 135, 175, 183, 216, 217, 293, 302, 339, 348, 366, 367, 391, 411, 435, 451, 480, 503, 511, 517, 548, 583, 633, 659, 682, 732, 746, 803, 816, 833, 842, 871, 874, 1002, 1040], "permittivity_that_each_adds": [1.62, 1.88, 0.0, 0.43, 0.94, 0.34, 0.01, 0.0, 0.14, 1.03, 0.04, 0.16, 0.01, 0.02, 0.36, 0.02, 0.0, 0.17, 0.04, 0.27, 0.0, 0.49, 0.02, 0.46, 0.03, 0.0, 0.05, 0.15, 0.21, 0.0, 0.17, 0.0, 0.0, 0.0, 0.01, 0.13], "other_optical_frequencies_cm-1": [60, 64, 103, 110, 111, 134, 138, 154, 175, 190, 206, 218, 253, 257, 259, 276, 282, 300, 306, 344, 351, 360, 369, 372, 388, 401, 408, 411, 441, 452, 482, 483, 485, 495, 502, 503, 586, 609, 610, 632, 632, 634, 660, 666, 688, 743, 745, 799, 806, 811, 814, 826, 841, 873, 874, 1003, 1123], "highest_polar_longitudinal_frequency_cm-1": 1123}, "structure": {"cell": {"a": 5.242, "b": 9.291, "c": 13.469}, "sites": [["Sr", "8f", 0, 0.1592, 0.0836], ["Si", "8f", 0, 0.0079, 0.6381], ["Si", "8f", 0, 0.1763, 0.8172], ["O", "8e", 0.25, 0.2516, 0.25], ["O", "8f", 0, 0.0143, 0.757], ["O", "8f", 0, 0.1627, 0.3977], ["O", "16g", 0.2455, 0.0923, 0.9065]], "relaxed_in": "r²SCAN", "starting_structure": "a measured one from the Crystallography Open Database"}, "ground_state": {"method": "r²SCAN", "program": "dft", "energy_above_hull_meV_per_atom": 117, "magnetic_order": "none"}, "notes_on_the_results": {"notes": ["Of the 9.22 that the ions add to the mean permittivity, 1.88 comes from the vibration at 114 cm⁻¹ (kinetic energy 68% Sr and 23% O), 1.62 from that at 100 cm⁻¹ (68% Sr, 19% O and 13% Si) and 1.03 from that at 339 cm⁻¹ (67% O and 32% Si). The polar vibrations' mean frequency, weighted by what each adds and taken over inverse squares, is 156 cm⁻¹.", "The lowest optical vibration's kinetic energy is 38% O, 34% Sr and 28% Si, and the highest one's 65% O and 35% Si.", "The structure's symmetry forbids piezoelectricity.", "The remaining notes are on the crystal's structure and ground state.", "Learned potentials relaxed some other structures of this formula and put them higher, and DFT didn't calculate them, so one may still be lower."]}, "run_times": {"this_property": ["r²SCAN DFPT Γ-point phonons, permittivity and Born charges with their ground state (32 atoms, 30 k-points): 11 min on 16 vCPUs (AMD EPYC)."]}}